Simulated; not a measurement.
{"formula": "Au2AgSb", "space_group": "P4/mmm", "property": "band gap", "method": {"name": "HSE06, without phonons or spin–orbit coupling, but for the values that name the coupling", "program": "dft", "known_error": "In our tests HSE06 closed several narrow gaps, of up to 0.3 eV, and an optical one of 0.75 eV. A zero can also be false where the real crystal has a lower symmetry."}, "values": {"band_gap_eV": 0.0, "band_gap_with_spin_orbit_eV": 0.0}, "structure": {"cell": {"a": 3.678, "c": 5.791}, "sites": [["Au", "2g", 0, 0, 0.2416], ["Ag", "1c", 0.5, 0.5, 0], ["Sb", "1d", 0.5, 0.5, 0.5]], "relaxed_in": "r²SCAN", "starting_structure": "a calculated one from the Alexandria database"}, "ground_state": {"method": "r²SCAN", "program": "dft", "energy_above_hull_meV_per_atom": 131, "band_gap_eV": 0.0, "band_gap_with_spin_orbit_eV": 0.0, "magnetic_order": "none"}, "notes_on_the_results": {"notes": ["When HSE06 is made self-consistent with spin–orbit coupling, there is still no gap."]}, "run_times": {"this_property": ["HSE06 single point with band energies (4 atoms, 216 k-points, bands at 6 k-points): 15 s on 16 vCPUs (Intel Xeon).", "r²SCAN+SOC single point with band energies (4 atoms, 384 k-points, with a search for the band edges over many further k-points): 14 s on 16 vCPUs (Intel Xeon).", "HSE06+SOC single point with band energies (4 atoms, 216 k-points, bands at 5 k-points): 78 s on 16 vCPUs (Intel Xeon).", "Together these used 29 vCPU-minutes."]}}